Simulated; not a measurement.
{"formula": "NaPtPuO6", "space_group": "P-31c", "property": "band gap", "method": {"name": "HSE06, without phonons or spin–orbit coupling", "program": "dft", "known_error": "We have no test on such magnets, and in our tests on four magnetic dioxides of actinides HSE06 missed the measured gap by 0.3 eV on average."}, "notes": ["The least direct gap is taken within one spin.", "Spin–orbit coupling, which is left out, splits a partly filled f shell, and may change this gap markedly.", "The remaining notes are on the crystal's structure and ground state.", "A partly filled 5f shell has several states in r²SCAN, and a calculation can end in one that is up to 0.1 eV per atom above the lowest, with another gap and another ranking of the magnetic orders.", "r²SCAN puts the filled 5f levels of plutonium too high and the empty ones too low, so the real gap may be much wider than r²SCAN's, as it was by 1.5 to 2 eV in our tests of three dioxides.", "r²SCAN can choose the wrong magnetic order, or give one to a crystal that really has none."], "caution": "The crystal's structure or ground state is in some doubt; see the notes after the results.", "values": {"band_gap_eV": 2.07, "gap_type": "indirect", "valence_top_at": "Γ", "conduction_bottom_at": "M", "least_direct_gap_eV": 2.14, "least_direct_gap_at": "Γ", "band_gap_with_spin_orbit_eV": null}, "structure": {"cell": {"a": 5.227, "c": 10.336}, "sites": [["Na", "2b", 0, 0, 0], ["Pt", "2c", "1/3", "2/3", 0.25], ["Pu", "2d", "2/3", "1/3", 0.25], ["O", "12i", 0.0017, 0.3543, 0.1443]], "relaxed_in": "r²SCAN", "starting_structure": "a calculated one from the Alexandria database"}, "ground_state": {"method": "r²SCAN", "program": "dft", "energy_above_hull_meV_per_atom": 110, "band_gap_eV": 1.01, "band_gap_with_spin_orbit_eV": 0.84, "magnetic_order": "ferromagnetic", "kind_of_order_is_decided_in_this_method": false}, "notes_on_the_results": {"notes": ["Both edges belong to the majority spin.", "HSE06 with spin–orbit coupling isn't set up here for magnets. The change that the coupling makes in r²SCAN would leave a gap of 1.90 eV, but what it does to this partly filled shell there needn't hold in HSE06.", "The remaining notes are on the crystal's structure and ground state.", "The ground state's moments on plutonium are the spins alone, without the orbital moments that spin–orbit coupling brings. The real moments on plutonium, and their order, may be quite different, or they may vanish.", "The magnetic order is undecided, since the lowest states are too close to rank with confidence."]}, "run_times": {"this_property": ["HSE06 single point, 2 runs (18 atoms, 32 k-points, spin-polarised): 42 s to 1.9 min each on 16 vCPUs.", "PBEsol+U single point, 2 runs (18 atoms, 12 k-points, spin-polarised): 28 to 29 s each on 4 vCPUs (Intel Xeon).", "PBEsol+U search for the lowest filling of the orbitals (18 atoms, 12 k-points, spin-polarised, light settings): 6.5 min on 4 vCPUs (Intel Xeon).", "Together these used 72 vCPU-minutes."]}}